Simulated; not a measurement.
{"formula": "TaPd4Cu3", "space_group": "I4/mmm", "property": "Bader charges", "method": {"name": "r²SCAN, with Bader's analysis of the density", "program": "our DFT code", "known_error": "In our tests on over 100 crystals, our DFT code's and VASP's mean charges of an element differed by 0.01 e in the median, and by about 0.3 e at most, in perchlorates, where our DFT code's match a calculation with all the electrons."}, "notes": ["Sites are numbered by element in the order of the structure's list, and are given only where an element's atoms differ by 0.05 e or more.", "A Bader charge is not an oxidation state: in a salt it's usually smaller, and in an alloy it also counts how the atoms share the space.", "Our own script averages the atoms' charges, and gives any maximum of the density on a bond between two like atoms of a non-metal or metalloid to those atoms.", "Electrons between the atoms, as in an electride, count as an atom's unless the density has a maximum there.", "The values leave out spin–orbit coupling."], "values": {"mean_charges_e": {"Ta": 1.61, "Pd": -0.48, "Cu": 0.1}, "charges_of_unlike_sites_e": {"Cu1": -0.02, "Cu2": 0.17}, "mean_basin_volumes_Å3": {"Ta": 12.6, "Pd": 16.0, "Cu": 11.7}}, "structure": {"cell": {"a": 3.927, "c": 14.494}, "sites": [["Ta", "2a", 0, 0, 0], ["Pd", "8g", 0, 0.5, 0.1253], ["Cu", "2b", 0, 0, 0.5], ["Cu", "4e", 0, 0, 0.2541]], "relaxed_in": "r²SCAN", "starting_structure": "a calculated one from the Alexandria database"}, "ground_state": {"method": "r²SCAN", "program": "our DFT code", "energy_above_hull_meV_per_atom": 44, "magnetic_order": "none"}, "run_times": {"this_property": ["Our DFT code, r²SCAN single point with Bader charges (8 atoms, 800 k-points): 26 s on 4 vCPUs (AMD EPYC)."]}}